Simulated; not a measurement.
{"fragment": "CHCC", "formula": "C3H", "face": "IrSi(011)", "about": "Part of a network of reactions for the thermal atomic layer deposition of IrSi on itself. The slab was cut from the crystal at rev-vdW-DF2's lattice (a = 5.556, b = 3.295, c = 6.265 Å), and is 7.4 Å thick, with its lowest 50% of atoms held and Si outermost. In rev-vdW-DF2 it had the lowest surface energy, by only 1 to 3%, of 38 endings of 9 low-index faces that aren't polar, each in its smallest cell, at chemical potentials midway between those of the film's equilibria with its two neighbouring solids. In rev-vdW-DF2's tests of this slab with Cl, CO and an adatom, a finer k-mesh than the energies' moved an energy of adsorption by up to 0.03 eV (1.6%), and more held layers by 0.07 eV (4.1%), where the percentages are of those energies' mean size.", "method": "Plane-wave PAW DFT. rev-vdW-DF2 made the structures and vibrations, from starts that learned potentials proposed, and r²SCAN+rVV10, optB88-vdW and RPBE are single points on those structures. optB88-vdW is close kin to rev-vdW-DF2, so their agreement shows little, and RPBE has no dispersion, so it binds large fragments too weakly. A star marks what is adsorbed. Each fragment is alone in its cell on a clean face, where a film that grows is crowded and rough. Energies are electronic, with no zero-point energy unless they say so. The slab is Ir48Si48, with its lowest 48 atoms held, in a cell of 1.57 nm² by 22.5 Å, with a dipole correction. Its k-mesh is 2×2 shifted for structures and 2×2 shifted for energies, which are extrapolated from a Gaussian smearing of 0.2 eV. Each energy had a search for lower electronic states. rev-vdW-DF2's also tested for a magnet, and the other methods have spin only where it found one. Free molecules and solids were relaxed in rev-vdW-DF2 too, in cells and meshes of their own, and each method has one cutoff for them and the slab. Atoms count as bonded within 1.22 times the sum of their covalent radii plus 0.1 Å, and hollows of different stacking aren't told apart. Wavenumbers are with the slab held still, so by the reduced mass the stretch of a bond to one of its atoms is too low, by up to about half where that atom is much the lighter.", "search": "The learned potential PET-MAD relaxed 112 starts, which were made by docking it at random sites. It then tried 64 changes to the lowest. Another learned potential relaxed 144 more starts. DFT relaxed 5 of the proposed structures.", "known_errors": ["Against 9 binding energies of H, O and small molecules on Ru, Rh and Ir, derived from measurements, the mean absolute error was 0.33 eV (29% of the mean size) in rev-vdW-DF2, 0.49 (43%) in r²SCAN+rVV10, 0.33 (29%) in optB88-vdW and 0.29 (25%) in RPBE. In rev-vdW-DF2, all of them were too strong. RPBE's error is mostly that of NH₃ and two alkanes, which it binds too weakly or not at all. In rev-vdW-DF2, 7 differences between them of over 0.2 eV (0.61 on average) were 25% off, and 100% had the right sign. So rev-vdW-DF2 missed our pass mark (0.2 eV and 25%, with differences under 50% off and 85% right in sign). Trends between faces are barely tested. No measured case had a halogen, a precursor or a large ligand, or was on Mo or a compound.", "A random 75 early fragments were searched again, about three times as hard and from another seed. In rev-vdW-DF2 that found a state over 0.1 eV lower (3% of a mean formation energy) in 6 of them, by at most 0.8 eV. The larger ones among them had had about 50 to 65 starts on PET-MAD, where later ones have 112."], "first_starts_that_became_something_else_on_PET-MAD": {"CCHC*": 2, "cyclo[CCCH]*": 1}, "formation_energy_eV": {"reaction": "3 CH4(g) → CHCC* + 5.5 H2(g)", "rev-vdW-DF2": 5.25, "r²SCAN+rVV10": 5.62, "optB88-vdW": 5.37, "RPBE": 6.23, "range": "0.98 eV, 17% of their mean size (0.37 eV without RPBE)", "signs": "agree"}, "in_rev-vdW-DF2": {"bonded": "C to 2 Ir and 1 Si; C to 1 Ir; C to 1 Ir and 1 Si", "bonds_to_the_slab_Å": {"C1–Si(s)": [1.86], "C1–Ir(s)": [2.3, 2.31], "C2–Ir(s)": [2.34], "C3–Si(s)": [1.93], "C3–Ir(s)": [2.19]}, "own_bonds_Å": {"C1–C2": 1.3, "C2–C3": 1.42, "C3–H4": 1.1}, "bader_charge_e": -1.52, "bader_charges_e": {"C1": -0.74, "C2": -0.26, "C3": -0.61, "H4": 0.08}, "work_function_eV": {"clean": 4.95, "with_it": 4.81}, "d_band_centre_of_the_bonded_atoms_when_clean_eV": -2.12, "largest_move_of_a_slab_atom_Å": 0.32, "wavenumbers_cm-1": "197 265 294 337 432 459 581 713 973 1088 1717 3007", "poses_and_their_eV_above_it_on_the_structures_mesh": [["C to 2 Ir and 1 Si; C to 1 Ir; C to 1 Ir and 1 Si", 0.0], ["C to 2 Ir and 1 Si; C to 1 Ir; C to 1 Ir and 1 Si", 0.05], ["C to 1 Ir and 1 Si (×2); C to 1 Ir", 0.15], ["C to 1 Ir and 1 Si (×2); C to 1 Ir", 0.25], ["C to 1 Ir and 1 Si; C to 1 Si", 0.41]], "structure_Å": "C1 0.00 0.00 1.00; C2 -1.26 0.32 1.01; C3 -2.61 0.75 1.12; H4 -3.14 0.45 2.03; Ir(s) -0.90 -1.07 -0.83; Ir(s) 0.62 1.56 -0.59; Si(s) 1.54 -0.75 0.26; Ir(s) -3.48 -0.09 -0.71; Si(s) -3.22 2.29 0.13"}, "run_times": ["a search for a fragment's poses with the learned potential PET-MAD (100 atoms): 383 s on 16 vCPUs (AMD EPYC).", "relaxations with a learned potential, and not DFT (100 atoms): 7 s on one shared H100.", "rev-vdW-DF2 relaxation of a slab, 6 runs (96 to 100 atoms): 55 to 434 s each on 16 vCPUs (AMD EPYC, Intel Xeon).", "rev-vdW-DF2 single point on a slab, with a search for lower electronic states, 3 runs (96 to 100 atoms): 24 to 252 s each on 16 vCPUs (AMD EPYC).", "r²SCAN+rVV10 single point on a slab, with a search for lower electronic states, 2 runs (96 to 100 atoms): 126 to 307 s each on 16 vCPUs (AMD EPYC).", "optB88-vdW single point on a slab, with a search for lower electronic states, 2 runs (96 to 100 atoms): 24 to 33 s each on 16 vCPUs (AMD EPYC).", "RPBE single point on a slab, with a search for lower electronic states, 2 runs (96 to 100 atoms): 22 to 27 s each on 16 vCPUs (AMD EPYC).", "rev-vdW-DF2 force constants of an adsorbate by finite differences in the DFT code (100 atoms): 401 s on 16 vCPUs (AMD EPYC)."]}